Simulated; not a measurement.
{"subject": "A step of wet etching: the Si–B bond of Si(OH)₃–BH₃⁻, attacked in water by HO₂⁻, as an oxidant, with 3 further water molecules", "context": "The cluster is a free molecule that stands for one site of boron-doped silicon, with no lattice to hold it. The etchant is met in the SC-1 clean. Clusters and etchants are crossed systematically, so this needn't be a workable etch, and one step's rate isn't a film's etch rate.", "cluster_smiles": "O[Si:1](O)(O)[BH3-:2]", "etchant_smiles": "[O-:3][OH:4]", "numbered_atoms": "1 is the centre, 2 leaves it, and 3 or an atom like it attacks, and parts from 4. Protons on N, O, S and halogens are free to move, so the names are of the starting forms.", "total_charge": -2, "method": {"search": "A learned potential (OrbMol-v2), with a correction for the solvent that we fitted to DFT, searched at random for the complexes, intermediates and saddles, with protons passing directly or by way of the other molecules. It kept only paths on which the named etchant breaks the named bond, though a water may bind the centre too, and which leave the cluster's other bonds whole. So an attack by another of the molecules, on another bond or on a capping group may be faster. Most of that search ran on a quicker network that we taught to copy the potential, which then refined the lowest. All structures are closed shells, so no path by way of radicals, or of the solid's own electrons and holes, was searched.", "structures_and_vibrations": "B3LYP-D4 in PySCF, in a C-PCM continuum of water with SMD's radii (but at least 2 Å for metals), then converged the lowest candidates, followed each saddle downhill to both its ends by relaxations in short steps, and gave the vibrations, by differences of its forces. Its basis is def2-SVP on H to F, and def2-TZVP on heavier atoms without the main groups' f functions, with diffuse functions on N, chalcogens and halogens. Every structure, vibration and energy here is from DFT or beyond. ", "energies": "Final energies are single points by PySCF, in the def2-TZVPD basis with density fitting, in SMD's continuum of water at 25 °C, with SMD18's radii for Br and I and at least 2 Å for each metal. Elements past Kr have def2's scalar-relativistic core potentials, and there is no other relativity, no spin–orbit coupling and no counterpoise correction. The second continuum is C-PCM, with 1.2 times the van der Waals radii (1.32 Å for H, and at least 2.4 Å for metals) and no surface tensions. The values in a vacuum are on the same structures. There most ions with two or more negative charges don't bind their last electrons, which only the basis holds in. CCSD(T) is a composite estimate of its basis limit in a vacuum, with ωB97M-V's solvation energy added: Hartree–Fock in quadruple zeta, MP2's correlation extrapolated from triple and quadruple zeta (both by PySCF), and Psi4's DLPNO-CCSD(T) less its local MP2 in triple zeta, with its normal cut-offs, but for a tight one on pairs and looser ones on triples. The bases are jun-cc-pV(n+d)Z for H, B to F and Al to Cl, cc-pwCVnZ for the d block, and aug-cc-pwCVnZ less its highest diffuse shell for the heavier p block, with core potentials from Cu on. The d block's outer cores and the heavier p block's d shells are correlated, and other cores are frozen. On 14 small reactions of ours, the local approximation was 0.014 eV (0.6% of their mean size) from canonical CCSD(T) on average, and at most 0.04 eV (3%), and bound every complex a little too weakly.", "charges_and_bond_orders": "Charges, Wiberg's bond orders (both in intrinsic atomic orbitals) and frontier levels are ωB97M-V's in SMD. Atoms are numbered by their lines in that point's own structure, and angles are in degrees.", "free_energies": "A free energy adds to each method's energy the zero-point and thermal terms of a rigid rotor and harmonic oscillator, with Grimme's free-rotor entropy for soft modes, at 1 mol/L. Each state is the lowest arrangement that was found for it, with no symmetry number or entropy of conformers, so values are for one bond. Changes of conformer and of hydrogen bonds, the moves of protons away from an intermediate's centre or within the reactants' and products' complexes, and a metal's uptake of water are all taken to be fast.", "barriers_and_rates": "The barrier is the largest rise in free energy along the path, from the separate reactants, their complex, or any intermediate that is reached before that rise's top. B3LYP-D4, with estimated thermal terms, judges which minima off the path are so reached. But where such a minimum seemed deep enough to raise the barrier, and its way in lay within about 30 kJ/mol of that top, ωB97M-V at 25 °C settles it for all methods. Every method's barrier is along the path that is lowest by ωB97M-V, which needn't be its own lowest. Rates are Eyring's, with no tunnelling or recrossing. The continuum is that of pure water at 25 °C at every temperature, which is a rough stand-in for a hot or concentrated bath, and its own entropy is counted in the energy. Bringing molecules together costs a gas's entropy here, so a barrier from the separate reactants probably grows too fast with temperature, by roughly 15 kJ/mol in 100 K, and these rates give no reliable activation energy."}, "known_errors": "These calculations missed their check against measurements, in every method. On 31 measured rates of molecules in water, ωB97M-V's barriers are 13 kJ/mol (17%) off on average, which is over a hundredfold in rate. It orders 49 of 53 clearly different pairs of molecules' rates rightly, but its differences are about as far off as the measured ones are large. Against 19 etch rates of Si, Ge and their compounds, each taken as one site's barrier, it's 27 kJ/mol (30%) off, and orders only 16 of 21 clear pairs rightly, so it doesn't predict selectivities. Its 22 activation energies are 30 kJ/mol (51%) too low on average. No molecule tested an oxidation, fluoride's attack on Si, or any bond of Si or Ge but Si–O, and nothing tested HfO₂, ZrO₂, a low-k film or any III–V compound but AlN. In our oxidations by peroxides, ωB97M-V is on average 14 kJ/mol (about 12% of the barrier) above CCSD(T) at 100 highest saddles whose O–O is over 1.7 Å, by up to 49, but on average level with it at 292 shorter ones. So a barrier with a long O–O is probably too high, and its choice between two mechanisms with unlike O–O lengths is unreliable. The products' complex is the lowest oxidised form that was found, which may lie further steps beyond the last saddle. In our own tests, three new searches in place of the one, with an earlier and less thorough way of following them up, moved 102 barriers by 4 kJ/mol (6%) on average, 13 of them by over 10, and by at most 26. Converging and vibrating the structures again in a triple-zeta basis on every atom moved 21 smaller cases' barriers by 1.2 kJ/mol (1.4%) on average, and by at most 4. The forces leave out the grid's response. Adding it, on a finer grid, moved 34 structures' free energies by 0.3 kJ/mol on average (0.4% of a typical barrier), and by at most 3.", "separate_reactants": {"about": "The zero of every level is the cluster alone at 1 mol/L, and the etchant together with its waters at 1 mol/L, each in the continuum. The etchant's waters are arranged as in a further search, for forms with fewer hydrogen bonds, whose softer vibrations lower the free energy. ", "cluster": {"centre": "Si2", "centre's_charge": 1.61, "centre's_neighbours": [{"atoms": "Si2–B1", "group": "BH₃, which leaves", "length_ang": 1.974, "bond_order": 0.97, "charge": -0.82}, {"atoms": "Si2–O3", "group": "OH", "length_ang": 1.688, "bond_order": 0.71, "charge": -0.93, "hydrogen_bonds_accepted": 0, "angle_from_the_leaving_atom": 111}, {"atoms": "Si2–O4", "group": "OH", "length_ang": 1.681, "bond_order": 0.72, "charge": -0.93, "hydrogen_bonds_accepted": 0, "angle_from_the_leaving_atom": 114}, {"atoms": "Si2–O5", "group": "OH", "length_ang": 1.693, "bond_order": 0.69, "charge": -0.94, "hydrogen_bonds_accepted": 0, "angle_from_the_leaving_atom": 118}], "highest_filled_eV": -9.027, "lowest_empty_eV": 0.814}, "etchant_with_its_waters": {"molecules": "HO₂⁻ + 3 H₂O", "highest_filled_eV": -8.871, "imaginary_modes_counted_as_real_per_cm": ["54i"]}}, "mechanism": "oxidation in one step", "lowest_path_found": [{"point": "the reactants' complex", "molecules": "BSiH₅O₃²⁻ + H₂O₂ + 3 H₂O", "free_energy_at_25_C_kJ_per_mol": {"ωB97M-V": 29.7, "PBE0-D3(BJ)": 25.3, "r²SCAN-D4": 18.3, "LC-ωPBE-D3(BJ)": 33.2, "CCSD(T)": 32.7, "ωB97M-V in C-PCM": 24.0}, "energy_without_thermal_terms_by_ωB97M-V_kJ_per_mol": -48.8, "centre": "Si2", "centre's_charge": 1.56, "centre's_neighbours": [{"atoms": "Si2–B5", "group": "BH₃, which leaves", "length_ang": 1.988, "bond_order": 0.96, "charge": -0.85}, {"atoms": "Si2–O1", "group": "O", "length_ang": 1.633, "bond_order": 0.85, "charge": -1.02, "hydrogen_bonds_accepted": 3, "angle_from_the_leaving_atom": 119}, {"atoms": "Si2–O3", "group": "OH", "length_ang": 1.728, "bond_order": 0.62, "charge": -0.9, "hydrogen_bonds_accepted": 1, "angle_from_the_leaving_atom": 113}, {"atoms": "Si2–O4", "group": "OH", "length_ang": 1.702, "bond_order": 0.69, "charge": -0.95, "hydrogen_bonds_accepted": 0, "angle_from_the_leaving_atom": 111}]}, {"point": "saddle 1", "what": "Between the two ends of its descents, Si2–O7 forms, B5–O7 forms, Si2–B5 breaks, O6–O7 breaks and H12 moves from O3 to O6.", "unstable_mode_per_cm": "529i", "that_mode_mostly_changes": ["O6–O7", "B5–O7"], "free_energy_at_25_C_kJ_per_mol": {"ωB97M-V": 98.0, "PBE0-D3(BJ)": 89.7, "r²SCAN-D4": 49.5, "LC-ωPBE-D3(BJ)": 123.1, "CCSD(T)": 83.0, "ωB97M-V in C-PCM": 100.7}, "energy_without_thermal_terms_by_ωB97M-V_kJ_per_mol": 27.4, "centre": "Si2", "centre's_charge": 1.62, "centre's_neighbours": [{"atoms": "Si2–B5", "group": "BH₃, which leaves", "length_ang": 2.094, "bond_order": 0.75, "charge": -0.79}, {"atoms": "Si2–O1", "group": "OH", "length_ang": 1.766, "bond_order": 0.58, "charge": -0.96, "hydrogen_bonds_accepted": 0, "angle_from_the_leaving_atom": 94}, {"atoms": "Si2–O3", "group": "OH", "length_ang": 1.709, "bond_order": 0.67, "charge": -0.94, "hydrogen_bonds_accepted": 0, "angle_from_the_leaving_atom": 128}, {"atoms": "Si2–O4", "group": "OH", "length_ang": 1.725, "bond_order": 0.62, "charge": -0.89, "hydrogen_bonds_accepted": 1, "angle_from_the_leaving_atom": 122}, {"atoms": "Si2–O7", "group": "O(O)", "length_ang": 1.788, "bond_order": 0.52, "charge": -0.53, "hydrogen_bonds_accepted": 2, "angle_from_the_leaving_atom": 80}], "other_changing_bonds": [{"atoms": "B5–O7", "length_ang": 2.503, "bond_order": 0.14}, {"atoms": "O6–O7", "length_ang": 1.683, "bond_order": 0.76}], "other_imaginary_modes_counted_as_real_per_cm": ["16i"]}, {"point": "the products' complex", "molecules": "BSiH₅O₄²⁻ + 4 H₂O", "free_energy_at_25_C_kJ_per_mol": {"ωB97M-V": -470.9, "PBE0-D3(BJ)": -455.7, "r²SCAN-D4": -469.8, "LC-ωPBE-D3(BJ)": -460.0, "CCSD(T)": -481.2, "ωB97M-V in C-PCM": -474.5}, "energy_without_thermal_terms_by_ωB97M-V_kJ_per_mol": -551.2, "centre": "Si2", "centre's_charge": 1.87, "centre's_neighbours": [{"atoms": "Si2–B5", "group": "BH₃(O), which leaves", "length_ang": 2.784, "bond_order": 0, "charge": -0.15}, {"atoms": "Si2–O1", "group": "OH", "length_ang": 1.672, "bond_order": 0.69, "charge": -0.93, "hydrogen_bonds_accepted": 0}, {"atoms": "Si2–O3", "group": "O", "length_ang": 1.583, "bond_order": 0.97, "charge": -1.09, "hydrogen_bonds_accepted": 2}, {"atoms": "Si2–O4", "group": "OH", "length_ang": 1.672, "bond_order": 0.69, "charge": -0.93, "hydrogen_bonds_accepted": 0}, {"atoms": "Si2–O7", "group": "O(B)", "length_ang": 1.643, "bond_order": 0.68, "charge": -0.89, "hydrogen_bonds_accepted": 2}]}], "barrier": {"at_25_C_kJ_per_mol": {"ωB97M-V": 98.0, "PBE0-D3(BJ)": 89.7, "r²SCAN-D4": 49.5, "LC-ωPBE-D3(BJ)": 123.1, "CCSD(T)": 83.0, "ωB97M-V in C-PCM": 100.7}, "range_over_the_methods_kJ_per_mol": 73.6, "that_range_as_percent_of_ωB97M-V's_barrier": 75, "by_ωB97M-V_it_runs": "from the separate reactants to saddle 1", "its_parts_by_ωB97M-V_kJ_per_mol": {"energy_in_a_vacuum": 248.4, "the_continuum": -221.1, "zero_point_energy": 12.0, "thermal_enthalpy": -3.7, "minus_T_times_entropy": 62.3}, "the_same_rise_by_the_structures'_B3LYP-D4_kJ_per_mol": 91.9}, "rates": [{"celsius": 25, "barrier_by_ωB97M-V_kJ_per_mol": 98.0, "log10_of_the_rate_per_second_with_1_mol_per_L_of_etchant": {"ωB97M-V": -4.4, "PBE0-D3(BJ)": -2.9, "r²SCAN-D4": 4.1, "LC-ωPBE-D3(BJ)": -8.8, "CCSD(T)": -1.8, "ωB97M-V in C-PCM": -4.9}, "log10_of_the_dilute_rate_constant_from_the_separate_reactants_by_ωB97M-V_L_per_mol_s": -4.4}, {"celsius": 80, "barrier_by_ωB97M-V_kJ_per_mol": 109.1, "log10_of_the_rate_per_second_with_1_mol_per_L_of_etchant": {"ωB97M-V": -3.3, "PBE0-D3(BJ)": -2.0, "r²SCAN-D4": 3.9, "LC-ωPBE-D3(BJ)": -7.0, "CCSD(T)": -1.1, "ωB97M-V in C-PCM": -3.7}}], "another_path": {"mechanism": "oxidation in several steps", "points": ["the reactants' complex", {"point": "saddle 2", "what": "Between the two ends of its descents, Si2–O6 forms.", "unstable_mode_per_cm": "140i", "that_mode_mostly_changes": ["Si2–O6"], "free_energy_at_25_C_kJ_per_mol": {"ωB97M-V": 73.8, "PBE0-D3(BJ)": 79.8, "r²SCAN-D4": 70.0, "LC-ωPBE-D3(BJ)": 83.3, "CCSD(T)": 79.1, "ωB97M-V in C-PCM": 73.5}, "energy_without_thermal_terms_by_ωB97M-V_kJ_per_mol": -3.0, "centre": "Si2", "centre's_charge": 1.56, "centre's_neighbours": [{"atoms": "Si2–B5", "group": "BH₃, which leaves", "length_ang": 1.996, "bond_order": 0.96, "charge": -0.84}, {"atoms": "Si2–O1", "group": "OH", "length_ang": 1.715, "bond_order": 0.65, "charge": -0.89, "hydrogen_bonds_accepted": 1, "angle_from_the_leaving_atom": 120}, {"atoms": "Si2–O3", "group": "OH", "length_ang": 1.706, "bond_order": 0.67, "charge": -0.9, "hydrogen_bonds_accepted": 1, "angle_from_the_leaving_atom": 126}, {"atoms": "Si2–O4", "group": "OH", "length_ang": 1.747, "bond_order": 0.62, "charge": -0.96, "hydrogen_bonds_accepted": 0, "angle_from_the_leaving_atom": 104}, {"atoms": "Si2–O6", "group": "O(O)", "length_ang": 2.323, "bond_order": 0.21, "charge": -0.52, "hydrogen_bonds_accepted": 2, "angle_from_the_leaving_atom": 85}]}, {"point": "intermediate 1", "what": "an adduct", "molecules": "BSiH₇O₅²⁻ + 3 H₂O", "free_energy_at_25_C_kJ_per_mol": {"ωB97M-V": 62.1, "PBE0-D3(BJ)": 68.2, "r²SCAN-D4": 56.1, "LC-ωPBE-D3(BJ)": 71.1, "CCSD(T)": 64.6, "ωB97M-V in C-PCM": 62.6}, "energy_without_thermal_terms_by_ωB97M-V_kJ_per_mol": -12.9, "centre": "Si2", "centre's_charge": 1.55, "centre's_neighbours": [{"atoms": "Si2–B5", "group": "BH₃, which leaves", "length_ang": 2.012, "bond_order": 0.93, "charge": -0.85}, {"atoms": "Si2–O1", "group": "OH", "length_ang": 1.809, "bond_order": 0.53, "charge": -0.91, "hydrogen_bonds_accepted": 1, "angle_from_the_leaving_atom": 98}, {"atoms": "Si2–O3", "group": "OH", "length_ang": 1.717, "bond_order": 0.67, "charge": -0.94, "hydrogen_bonds_accepted": 0, "angle_from_the_leaving_atom": 123}, {"atoms": "Si2–O4", "group": "OH", "length_ang": 1.735, "bond_order": 0.62, "charge": -0.87, "hydrogen_bonds_accepted": 1, "angle_from_the_leaving_atom": 126}, {"atoms": "Si2–O7", "group": "O(O)", "length_ang": 1.948, "bond_order": 0.41, "charge": -0.55, "hydrogen_bonds_accepted": 1, "angle_from_the_leaving_atom": 89}]}, {"point": "saddle 3", "what": "Between the two ends of its descents, B5–O7 forms, Si2–B5 breaks, O6–O7 breaks and H13 moves from O4 to O6.", "unstable_mode_per_cm": "517i", "that_mode_mostly_changes": ["O6–O7", "B5–O7"], "free_energy_at_25_C_kJ_per_mol": {"ωB97M-V": 107.7, "PBE0-D3(BJ)": 96.6, "r²SCAN-D4": 60.6, "LC-ωPBE-D3(BJ)": 133.0, "CCSD(T)": 95.6, "ωB97M-V in C-PCM": 107.3}, "energy_without_thermal_terms_by_ωB97M-V_kJ_per_mol": 29.3, "centre": "Si2", "centre's_charge": 1.61, "centre's_neighbours": [{"atoms": "Si2–B5", "group": "BH₃, which leaves", "length_ang": 2.093, "bond_order": 0.76, "charge": -0.76}, {"atoms": "Si2–O1", "group": "OH", "length_ang": 1.779, "bond_order": 0.54, "charge": -0.9, "hydrogen_bonds_accepted": 1, "angle_from_the_leaving_atom": 93}, {"atoms": "Si2–O3", "group": "OH", "length_ang": 1.728, "bond_order": 0.62, "charge": -0.9, "hydrogen_bonds_accepted": 1, "angle_from_the_leaving_atom": 121}, {"atoms": "Si2–O4", "group": "OH", "length_ang": 1.722, "bond_order": 0.64, "charge": -0.89, "hydrogen_bonds_accepted": 1, "angle_from_the_leaving_atom": 130}, {"atoms": "Si2–O7", "group": "O(O)", "length_ang": 1.761, "bond_order": 0.58, "charge": -0.6, "hydrogen_bonds_accepted": 0, "angle_from_the_leaving_atom": 80}], "other_changing_bonds": [{"atoms": "B5–O7", "length_ang": 2.503, "bond_order": 0.15}, {"atoms": "O6–O7", "length_ang": 1.695, "bond_order": 0.76}]}, "the products' complex"], "barrier_at_25_C_kJ_per_mol": {"ωB97M-V": 107.7, "PBE0-D3(BJ)": 96.6, "r²SCAN-D4": 70.0, "LC-ωPBE-D3(BJ)": 133.0, "CCSD(T)": 95.6, "ωB97M-V in C-PCM": 107.3}}, "net_reaction": {"about": "That bond's reaction with the neutral reagent, between separate molecules in the continuum with no explicit water, each at 1 mol/L but for water, which is pure. The path's own products may differ from these, as by taking up water. Against eight measured equilibria, ωB97M-V's net reactions are 28 kJ/mol (109%) too favourable for the four in which HF replaces a borate's OH, and 6 (47%) off on average for the rest.", "smiles": "OO + [BH3-][Si](O)(O)O >> O + [BH3-]O[Si](O)(O)O", "free_energy_at_25_C_kJ_per_mol": {"ωB97M-V": -484.8, "PBE0-D3(BJ)": -467.8, "r²SCAN-D4": -479.8, "LC-ωPBE-D3(BJ)": -477.7, "CCSD(T)": -498.4, "ωB97M-V in C-PCM": -484.6}, "energy_without_thermal_terms_by_ωB97M-V_kJ_per_mol": -504.2}, "starts_in_the_search": 7494, "doubts": ["With a charge of -2, the continuum's errors are likely to be much larger than usual."], "series": ["Si(OH)₃ bound to a dopant, in which what changes is the group that leaves", "Si(OH)₃–BH₃⁻ with each etchant"], "structures_ang": {"the separate cluster": ["B 0.591 -0.943 -1.262", "Si -0.087 0.085 0.281", "O 1.017 1.266 0.770", "O -0.433 -0.864 1.625", "O -1.554 0.910 0.102", "H 1.675 -1.460 -0.970", "H 0.741 -0.168 -2.215", "H -0.230 -1.818 -1.562", "H 0.731 1.865 1.477", "H -0.866 -0.428 2.375", "H -1.585 1.555 -0.620"], "the reactants' complex": ["O -0.115 0.723 0.180", "Si -0.016 -0.277 -1.107", "O -0.406 -1.809 -0.409", "O 1.634 -0.433 -1.494", "B -1.089 0.128 -2.731", "O 2.034 0.934 1.539", "O 2.661 -0.330 1.212", "O 0.729 -2.019 2.071", "O -1.338 3.007 -0.280", "O -1.200 -0.027 2.449", "H -1.024 0.702 3.061", "H -0.421 -2.545 -1.038", "H 2.193 -0.485 -0.692", "H -0.714 1.204 -3.224", "H -0.958 -0.776 -3.571", "H -2.284 0.220 -2.413", "H 2.036 -0.998 1.618", "H 0.101 -1.369 2.461", "H 0.363 -2.111 1.156", "H -0.868 2.127 -0.123", "H -1.657 2.947 -1.193", "H -0.828 0.282 1.559", "H 1.167 0.904 0.970"], "saddle 1": ["O 0.758 -1.534 -2.473", "Si 0.063 -0.839 -1.006", "O -1.341 -1.786 -1.235", "O 1.131 -1.679 0.056", "B 0.410 1.140 -1.599", "O -1.411 -0.835 1.604", "O -0.663 0.036 0.374", "O 0.576 1.692 2.067", "O -2.901 1.452 -0.188", "O 2.191 -0.615 2.343", "H 1.399 -0.920 -2.857", "H -1.915 -1.713 -0.457", "H 1.717 -2.277 -0.429", "H 0.221 2.097 -0.852", "H 1.610 1.075 -1.904", "H -0.297 1.246 -2.609", "H 1.836 -1.028 1.518", "H 1.014 2.391 1.561", "H 0.117 1.134 1.379", "H -2.071 0.939 -0.006", "H -3.554 1.082 0.424", "H 1.731 0.250 2.369", "H -0.624 -1.309 1.921"], "the products' complex": ["O 2.321 -1.248 0.418", "Si 0.838 -0.977 -0.304", "O -0.316 -1.685 0.517", "O 0.883 -1.625 -1.845", "B 1.692 1.535 -1.144", "O -0.951 -0.756 2.885", "O 0.669 0.651 -0.446", "O -2.779 -1.267 -0.288", "O 0.064 1.733 2.030", "O -1.925 1.280 -1.163", "H 2.972 -0.550 0.241", "H -1.919 -0.754 2.905", "H 1.378 -1.098 -2.492", "H 1.825 1.188 -2.334", "H 1.306 2.713 -1.095", "H 2.800 1.441 -0.576", "H -2.351 0.432 -0.909", "H -2.958 -1.875 -1.020", "H -1.831 -1.471 -0.001", "H 0.301 1.413 1.128", "H -0.331 0.935 2.446", "H -0.978 1.124 -0.932", "H -0.709 -1.138 1.980"], "saddle 2": ["O 0.669 1.475 -1.095", "Si -0.674 1.104 -0.095", "O -1.974 0.645 -1.101", "O -1.255 2.742 0.084", "B -0.374 0.474 1.774", "O -0.110 -1.063 -0.717", "O -0.518 -1.337 -2.098", "O 3.153 0.531 -0.335", "O -1.845 -2.377 0.749", "O 2.244 -2.119 -0.429", "H 0.712 2.424 -1.284", "H -2.535 1.393 -1.354", "H -0.945 3.147 0.906", "H -1.459 0.103 2.250", "H 0.029 1.453 2.424", "H 0.450 -0.442 1.855", "H -1.239 -0.674 -2.175", "H 2.967 -0.435 -0.313", "H 2.282 0.913 -0.594", "H -1.174 -1.897 0.164", "H -1.940 -1.761 1.494", "H 2.227 -2.568 0.429", "H 1.309 -1.731 -0.540"], "intermediate 1": ["O 0.402 -1.073 -1.923", "Si -0.347 -0.102 -0.592", "O -1.886 -0.781 -0.937", "O 0.503 -1.099 0.544", "B 0.213 1.727 -1.215", "O -1.485 -0.255 2.066", "O -1.107 0.704 1.011", "O 0.415 2.365 2.380", "O -0.439 -3.603 -2.144", "O 2.262 0.244 2.217", "H 0.343 -0.596 -2.762", "H -2.556 -0.450 -0.323", "H 0.952 -1.846 0.124", "H -0.458 2.653 -0.737", "H 1.404 1.888 -0.900", "H 0.129 1.765 -2.456", "H 1.688 -0.281 1.612", "H -0.174 1.771 1.818", "H 0.671 3.086 1.786", "H -0.147 -2.649 -2.075", "H -1.339 -3.603 -1.787", "H 1.734 1.062 2.352", "H -0.781 -0.926 1.942"], "saddle 3": ["O 0.877 -0.087 -1.137", "Si -0.211 0.942 -0.178", "O 0.889 0.969 1.154", "O -1.260 -0.410 0.013", "B -0.227 2.471 -1.607", "O -2.121 1.458 1.983", "O -1.376 2.029 0.572", "O 1.548 -2.653 -1.365", "O -0.346 -2.882 0.679", "O 1.446 -1.452 2.349", "H 1.431 0.466 -1.705", "H 0.558 1.543 1.860", "H -1.950 -0.157 0.651", "H -0.721 3.573 -1.367", "H 0.987 2.598 -1.831", "H -0.796 1.947 -2.573", "H 1.280 -0.574 1.929", "H 1.302 -1.684 -1.309", "H 1.239 -2.940 -2.237", "H 0.311 -3.016 -0.038", "H -0.734 -1.998 0.448", "H 0.845 -2.051 1.854", "H -2.972 1.907 1.854"]}, "run_times": ["search by a learned potential (OrbMol-v2) plus a model of solvation, 4 runs (11 to 23 atoms): 73 to 1,875 s each on 16 vCPUs (AMD EPYC, Intel Xeon).", "convergence of saddles, with the descents to their ends, by B3LYP-D4 in C-PCM water, in PySCF, 3 runs (23 atoms): 526 to 943 s each on 8 vCPUs (AMD EPYC).", "relaxation of the lowest candidates by B3LYP-D4 in C-PCM water, in PySCF, 3 runs (23 atoms): 268 to 428 s each on 8 vCPUs (AMD EPYC, Intel Xeon).", "vibrations by B3LYP-D4 in C-PCM water, in PySCF, 6 runs (23 atoms): 466 to 610 s each on 16 vCPUs (AMD EPYC).", "relaxation of the lowest candidates by B3LYP-D4 in C-PCM water, in PySCF, 5 runs (3 to 12 atoms): 17 to 209 s each on 4 vCPUs (AMD EPYC).", "vibrations by B3LYP-D4 in C-PCM water, in PySCF, 5 runs (3 to 12 atoms): 7 to 183 s each on 4 vCPUs (AMD EPYC).", "search by a learned potential (OrbMol-v2) plus a model of solvation, 2 runs (3 to 4 atoms): 10 to 60 s each on 4 vCPUs (AMD EPYC).", "def2-TZVPD single points in PySCF, in four functionals in SMD water, and in ωB97M-V also in C-PCM and a vacuum, 11 runs (3 to 23 atoms): 18 to 977 s each on 4 vCPUs (AMD EPYC, Intel Xeon)."]}